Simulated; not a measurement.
{"formula": "Ta2Nb2Mo3", "space_group": "R-3m", "property": "plasma frequency and Fermi velocity", "method": {"name": "r²SCAN", "program": "The DFT code and BoltzTraP2 26.3.1", "known_error": "In our tests on 28 metals, its plasma frequencies missed the measured ones by 13% in the median and were mostly too high, most of all in the magnets Fe and FeSn, at 1.7 and 2.6 times the measured."}, "notes": ["BoltzTraP2 interpolated the bands from 4336 irreducible k-points. The sums over the Fermi surface are at 300 K, without spin–orbit coupling. The plasma frequency is Drude's, unscreened. All electrons are taken to have one mean free path λ, which isn't calculated. Correlations that make electrons heavier are left out."], "structure": {"cell": {"a": 4.528, "c": 19.905}, "sites": [["Ta", "6c", 0, 0, 0.43], ["Nb", "6c", 0, 0, 0.2858], ["Mo", "3a", 0, 0, 0], ["Mo", "6c", 0, 0, 0.1434]], "relaxed_in": "r²SCAN", "starting_structure": "a calculated one from the Alexandria database"}, "values": {"plasma_frequency_eV": 7.09, "rms_fermi_velocity_1e5_m_per_s": 6.37, "resistivity_times_mean_free_path_1e-16_ohm_m2": 6.8, "lowest_plasma_frequency_eV": 6.95, "highest_plasma_frequency_eV": 7.37, "resistivity_times_mean_free_path_along_best_axis_1e-16_ohm_m2": 6.37, "resistivity_times_mean_free_path_along_worst_axis_1e-16_ohm_m2": 7.04}, "ground_state": {"method": "r²SCAN", "program": "dft", "energy_above_hull_meV_per_atom": 84, "magnetic_order": "none"}, "notes_on_the_results": {"notes": ["The plasma frequency is 6.95 eV in the ab plane and 7.37 along c, with a root mean square of 7.09. On their own k-mesh, these sums have 0.80 states per eV and atom at the Fermi level.", "The resistivity times λ is 7.04 × 10⁻¹⁶ Ω m² in the ab plane and 6.37 along c, with a harmonic mean of 6.80."]}, "run_times": {"this_property": ["r²SCAN single point with band energies, 2 runs (7 atoms, 392 k-points): 11 s (bands at 80 k-points) and 19 s (bands at 213 k-points) on 4 vCPUs (AMD EPYC).", "r²SCAN single point with band energies, 9 runs (7 atoms, 392 k-points): from 9 s (bands at 320 k-points) to 18 s (bands at 1,513 k-points) on 16 vCPUs (AMD EPYC), summing to 1.9 min.", "BoltzTraP2, band interpolation and Boltzmann transport, 4 runs (7 atoms): from 7 s (6 bands, 80 irreducible k-points) to 34 s (7 bands, 1,513 irreducible k-points) on 4 vCPUs (AMD EPYC), summing to 69 s.", "BoltzTraP2, band interpolation and Boltzmann transport (7 atoms, 7 bands, 4,336 irreducible k-points): 1.7 min on 32 vCPUs (AMD EPYC).", "Together these used 91 vCPU-minutes."]}}